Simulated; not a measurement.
{"formula": "Mg2ZnAl", "space_group": "Pmmm", "property": "optical response and colour of a metal", "method": {"name": "r²SCAN", "program": "dft", "known_error": "In our tests on 21 metals, its reflectance near 633 nm missed the measured one by 4 percentage points in the median, but by 19 to 28 in copper, TiN and AuAl₂, and in an earlier test by 38 in VN."}, "notes": ["The spectrum is that of independent particles, without local fields or spin–orbit coupling. The free electrons' damping isn't calculated, but taken as 0.1 eV. The transitions between bands are smeared by 0.1 eV, and their lifetimes, which would smooth peaks and dips, are left out.", "A reflectance is a flat surface's at normal incidence, and the colour is that of its mirror reflection in daylight. They and ε are means over polarisations. The film is free-standing and has that mean ε, and the sunlight is AM1.5G. The sphere is far smaller than the wavelength, and a value for a range is a mean over photon energy.", "The lowest plasmon is taken as the first energy at which ε₁ rises through zero with an ε₂ under 2, or under 5 if that zero is sharp. The strongest peak of energy loss can lie far higher. Over 8 eV ε₁ often grazes zero, so the plasmon can be many eV wide, and another zero could have counted. Its energy hasn't been tested against measurement."], "caution": "The crystal's structure or ground state is in some doubt; see the notes after the results.", "structure": {"cell": {"a": 2.983, "b": 4.128, "c": 5.91}, "sites": [["Mg", "2q", 0, 0, 0.246], ["Zn", "1f", 0.5, 0.5, 0], ["Al", "1h", 0.5, 0.5, 0.5]], "relaxed_in": "r²SCAN", "starting_structure": "a calculated one from the Alexandria database"}, "values": {"unscreened_plasma_energy_of_free_electrons_eV": 8.6, "least_unscreened_plasma_energy_over_polarisations_eV": 8.35, "polarisation_of_plasmon_and_onset": "none, as they are those of the mean ε", "lowest_plasmon_eV": 12.65, "interband_onset_eV": null, "reflectance_percent": {"450 nm": 85, "550 nm": 84, "633 nm": 82, "650 nm": 81}, "permittivity_at_633_nm": {"ε1": -33, "ε2": 30}, "interband_ε2": {"0.5 eV": 141, "0.75 eV": 53, "1 eV": 32, "1.25 eV": 29, "1.5 eV": 24, "2 eV": 26, "3 eV": 7.0, "5 eV": 1.3}, "plasmonic_quality_−ε1/ε2_at_633_nm": 1.1, "colour_CIELAB": {"L*": 93, "a*": -1, "b*": -1, "C*": 1}, "sunlight_absorbed_by_an_opaque_piece_percent": 15, "daylight_through_a_10_nm_film_percent": 13, "width_of_hyperbolic_range_eV": 0.0, "absorption_of_a_small_sphere_in_water_um2_per_um3": {"400 to 700 nm": 5.7, "700 to 1350 nm": 2.2}, "mean_interband_ε2_from_800_to_2500_nm": 47}, "ground_state": {"method": "r²SCAN", "program": "dft", "energy_above_hull_meV_per_atom": 66, "magnetic_order": "none"}, "notes_on_the_results": {"notes": ["The free electrons' plasma energy is 8.60 eV (8.3 along a, 8.7 along b and 8.7 along c). With the transitions between bands, the lowest plasmon lies at 12.65 eV, where the mean ε₁ rises through zero and ε₂, with the free electrons' part, is 0.20.", "Up to 8 eV, the mean ε₂ of the transitions between bands has a local peak of 34 at 1.8 eV. It is already over 1 at 0.3 eV, the lowest energy that is looked at, so no onset is given. A clear window, in which it stays under 1 just above the plasmon, is looked for only where the plasmon lies under 5 eV.", "At 633 nm, depending on the polarisation, it reflects 86% along a, 77% along b and 83% along c, a contrast of 9 points.", "Between 0.5 and 5 eV, a small sphere of it in water absorbs with its most prominent peak at 1.59 eV, where its cross-section for each volume is 5.1 μm² per μm³ and ε is −6.1 + 16i for the polarisation that absorbs most. By 5 eV that cross-section has risen further, to 90. The sphere's plasmon needs ε₁ near −3.5 and a small ε₂.", "From 1.65 eV to 1.78 eV, ε₁ is negative for one polarisation and positive for another. But to count as hyperbolic it has to be larger in size than ε₂ in both, and no such range is 0.05 eV wide. Within that stretch it comes nearest at 1.72 eV, where ε is −45 + 24i along a, 4.7 + 33i along b and −31 + 36i along c.", "The remaining notes are on the crystal's structure and ground state.", "The crystal's relaxation began in space group P2/m with 4 atoms in the primitive cell, and ended within 0.03 Å of the higher symmetry of space group Pmmm.", "Another structure of this formula, one from Alexandria in space group Pm, lies 20 meV per atom below the crystal."]}, "run_times": {"this_property": ["r²SCAN single point with independent-particle optics (4 atoms, 864 k-points, 432-point k-mesh for the optics, 42 bands, k·p interpolation between the k-points): 35 s on 4 vCPUs (Intel Xeon)."]}}